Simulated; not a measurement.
{"formula": "SrGe2F11", "space_group": "Ima2", "property": "orbital make-up of the electronic states", "method": {"name": "r²SCAN, with Löwdin's projections of the states", "program": "our DFT code", "known_error": "In our tests on 61 crystals, our DFT code and VASP agreed within 0.05 eV on a centre and 1 point on a share nine times in ten, but another choice of orbitals often changes a share by 10 to 60% of itself, and typically moves a centre by 0.1 eV, or by 0.3 for an early metal's d and 0.7 for a metal's p."}, "notes": ["Our DFT code projects the states on free atoms' orbitals, made orthogonal by Löwdin's method, and our own script averages over energy, so counts and shares are approximate.", "A shell's centre is the mean energy of the middle 80% of its filled states, over all its element's atoms, and its marks are the means around their 10% and 90% points. Its count includes its share of the bonds, so a formally empty shell has one too.", "What a shell has below the lowest energy that is counted, as in the 2s bands of N, O and F, is left out, so its count can be short.", "Energies are from the valence-band top, and states are counted down to −12 eV, or −17 for Ge 4s. A shell may have gaps between its marks, so its centre is a mean and needn't be a level. Weight in a distant band can pull a mark far out, and the centre too.", "The shares of the highest filled and the lowest empty state are means over any states that are degenerate with them. Those within 0.3 eV can differ, since a flatter band nearby can outweigh that state.", "The rest of the states lies in shells that aren't named, such as most elements' outer s, or in no orbital, as between the atoms. Most metals' empty p shells aren't projected on, so their neighbours' counts and shares take in part of that weight.", "The empty d shell of Sr is projected on for the shares, and not for the counts.", "The d shell of Sr is wide enough to take in part of the neighbours' states, so its weight in the filled states can be too high.", "The remaining notes are on the crystal's structure and ground state.", "Where the moments lie on non-metals, the gap in r²SCAN can be far narrower than a hybrid functional's.", "r²SCAN can choose the wrong magnetic order, or give one to a crystal that really has none."], "caution": "The crystal's structure or ground state is in some doubt; see the notes after the results.", "structure": {"cell": {"a": 10.688, "b": 9.776, "c": 8.714}, "sites": [["Sr", "4a", 0, 0, 0], ["Ge", "4b", 0.25, 0.2533, 0.2462], ["Ge", "4b", 0.25, 0.7654, 0.2873], ["F", "4b", 0.25, 0.1078, 0.3843], ["F", "4b", 0.25, 0.1014, 0.6071], ["F", "4b", 0.25, 0.6617, 0.9667], ["F", "8c", 0.1325, 0.1561, 0.8459], ["F", "8c", 0.1328, 0.1617, 0.1462], ["F", "8c", 0.1355, 0.6372, 0.3165], ["F", "8c", 0.1362, 0.6408, 0.6836]], "relaxed_in": "r²SCAN", "starting_structure": "a calculated one from the Alexandria database"}, "values": {"filled_shells": {"Ge 4s": {"electrons_per_atom": 0.5, "centre_eV": -6.56, "lower_mark_eV": -7.1, "upper_mark_eV": -6.2}, "Ge 4p": {"electrons_per_atom": 0.7, "centre_eV": -3.69, "lower_mark_eV": -4.3, "upper_mark_eV": -2.3}, "F 2p": {"electrons_per_atom": 5.5, "centre_eV": -1.83, "lower_mark_eV": -4.3, "upper_mark_eV": -0.6}}, "shares_within_0.3_eV_of_the_valence_band_top_percent": {"F 2p": 100}, "shares_within_0.3_eV_of_the_conduction_band_bottom_percent": {"F 2p": 97, "Ge 4p": 1, "the rest": 2}, "shares_of_the_highest_filled_state_percent": {"F 2p": 100}, "shares_of_the_lowest_empty_state_percent": {"F 2p": 97, "Ge 4p": 1, "the rest": 2}}, "ground_state": {"method": "r²SCAN", "program": "our DFT code", "energy_above_hull_meV_per_atom": 67, "magnetic_order": "antiferromagnetic"}, "notes_on_the_results": {"notes": ["The remaining notes are on the crystal's structure and ground state.", "The crystal's relaxation moved far from the starting structure."]}, "run_times": {"this_property": ["Our DFT code, r²SCAN single point with density of states, 2 runs (28 atoms, 4×4×4 k-mesh, 9×9×9 k-mesh for the density of states, spin-polarised): 5.7 to 6.7 min each on 16 vCPUs (AMD EPYC).", "Of these, the runs added for the analysis of the shells (methods run: r²SCAN) used 91 vCPU-minutes.", "Of these, the runs added for the analysis of the band edges (methods run: r²SCAN) used 1.8 vCPU-hours.", "A calculation may also rest on runs that weren't added for it."]}}